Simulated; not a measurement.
{"formula": "ThAl4C4", "space_group": "I4/m", "property": "lattice thermal conductivity", "of": {"temperature_K": 300}, "method": {"name": "harmonic phonons by finite displacements in r²SCAN", "program": "Our DFT code for the forces and phonopy 4.13 for the interpolation, with our own scripts for the force constants and sums", "known_error": "In our tests of r²SCAN, 11 of 136 crystals with a measured structure had an imaginary mode, and in 7 crystals whose lowest mode was at 20i to 73i cm⁻¹, VASP's lay within 9 cm⁻¹ of it."}, "notes": ["Wavevectors q are in the reciprocal axes of the conventional cell. After ≡ comes the shortest equivalent one.", "The vibrations are calculated without spin–orbit coupling, which can shift them with such heavy atoms."], "caution": "Some of these results are doubtful; see the notes after them.", "values": {"conductivity_W_per_m_K": null}, "structure": {"cell": {"a": 8.223, "c": 3.333}, "sites": [["Th", "2a", 0, 0, 0], ["Al", "8h", 0.1798, 0.3584, 0], ["C", "8h", 0.2475, 0.5892, 0]], "relaxed_in": "r²SCAN", "starting_structure": "a calculated one from the Materials Project"}, "ground_state": {"method": "r²SCAN", "program": "our DFT code", "energy_above_hull_meV_per_atom": 0, "magnetic_order": "none"}, "notes_on_the_results": {"notes": ["No conductivity was calculated, since the Boltzmann equation needs every phonon to be real.", "With so small a gap the electrons are smeared by 0.15 eV, as a metal's are, which can put some of them across it.", "There are imaginary modes at 3 of the 4 wavevectors that were calculated. The lowest calculated mode is 28i cm⁻¹ at the zone-boundary point q = (0, 0, 1) ≡ (1, 0, 0). It has 100% of its kinetic energy on Th, and moves the atoms mostly along c. Th moves furthest. So the crystal would distort at 0 K, unless zero-point motion prevents it. Heat can make such a structure stable, which harmonic phonons can't show.", "The remaining notes are on the crystal's structure and ground state.", "In r²SCAN, a gap as narrow as this crystal's is often half the real one, or less."]}, "run_times": {"this_property": ["Our DFT code, r²SCAN single point, 41 runs: from 13 s (9 atoms, 512 k-points) to 30 s (18 atoms, 256 k-points) on 16 vCPUs (AMD EPYC), summing to 15 min.", "phonopy, phonon spectrum and thermal properties from given force constants (9 atoms): 2 s on 4 vCPUs (AMD EPYC).", "phonopy, phonon density of states from given force constants (9 atoms): 2 s on 4 vCPUs (AMD EPYC).", "Together these used 3.9 vCPU-hours."]}}